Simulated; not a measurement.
{"material": "ZrOs on SiGe(001)", "family": "metallic compounds on silicon and germanium", "design": {"semiconductor": "SiGe", "face": "(001)", "contact": "ZrOs"}, "name": "ZrOs on SiGe(001)", "semiconductor": "SiGe", "semiconductor_face": "(001)", "contact": "ZrOs", "contact_structure": "relaxed from COD 1523503", "contact_space_group": "Pm-3m", "spin": "none, so any magnetic order is left out", "terminating_element": null, "segregated_element": null, "method": "Periodic cells of alternating semiconductor and contact, each with two interfaces and its own orientation of the contact, which takes the strain. The learned potential PET-MAD chose each cell's endings and arrangement. Our DFT code then relaxed all but the semiconductor's middle in r²SCAN (PAW, 480 eV). A barrier joins r²SCAN's Fermi level to the bulk's HSE06 band edges through the electrostatic potential in that middle, with spin–orbit coupling in the valence edge. It and the interface energy are means of the cell's two interfaces. The interface energy is against the bulk semiconductor and the strained contact, whose strain energy is the learned potential's, at the chemical potentials given, which are in the middle of any range that is left free, and against the pure element for any added atoms. That with no reservoir has each cell at the potentials that favour it least, of those that the two crystals allow. A relaxation has settled once its forces are under 0.12 eV/Å and the next step promises under 0.03 eV, or once they are under 0.35 eV/Å and two steps have gained under 0.03 eV.", "check_against_measurements": {"summary": "This method failed its comparison with measurements on such contacts. Against published barriers of 12 compound contacts on Si and Ge, half of them sputtered nitrides and most with one reading, it was 0.30 eV off (root mean square). The difference between two contacts was 0.36 eV off, which is worse than the 0.26 eV of predicting none, and had the right sign in only 7 of 18 pairs that differ by 0.2 eV or more. Three of the nitrides, including the worst miss, had an amorphous layer at the interface, which the calculation lacks, but it fails without them too. SiGe and interface energies are unchecked. So these values are this method's, and aren't known to be a real contact's.", "properties": {}}, "notes": ["every interface is clean and at 0 K; the search lets the outer 3 to 4 Å of each crystal mix, which for a reactive metal can take up most or all of the contact, as that may be only 11 Å thick", "the search is short and can miss the lowest arrangement, and the barriers have no image lowering or band bending", "the k-mesh is shifted to leave out the zone's centre, so states at a band's very edge aren't sampled; a negative barrier means that the Fermi level lies in the band, and its size is rough", "VASP supplied the band edges' small steps from the k-mesh to the true extrema, and the spin–orbit shift", "SiGe is an ordered crystal, which stands for the alloy with equal parts"], "caution": "Some of these results are doubtful; see the notes after them.", "electron_barrier_eV": 0.5, "hole_barrier_eV": 0.53, "hse06_band_gap_eV": 1.03, "interface_energy_J_per_m2": 0.85, "interface_energy_with_no_reservoir_J_per_m2": 1.12, "values_are": "means over the cells", "cells_without_a_result": 0, "barrier_standard_error_eV": 0.08, "barrier_standard_error_is": "from these cells' scatter", "chemical_potentials_against_the_elements_eV": {"Si": 0.01, "Ge": 0.01, "Zr": -0.63, "Os": -0.63}, "cells": [{"contact_face": "(110)", "contact_strains_percent": [5.4, -3.7], "area_angstrom2": 76.9, "formula": "Ge48Os23Si45Zr30", "electron_barrier_eV": 0.6, "hole_barrier_eV": 0.43, "interface_energy_J_per_m2": 0.67, "rough_electron_barriers_at_the_semiconductors_upper_and_lower_faces_from_the_field_in_its_middle_eV": [0.68, 0.53], "k_mesh": [6, 2, 1], "largest_force_eV_per_angstrom": 0.115, "relaxation_settled": true, "thickest_mixed_layer_angstrom": 1.1, "contact_atoms": 53, "contact_atoms_over_3.6_angstrom_from_the_semiconductors": 23, "structure_from_the_learned_potential": {"lattice_angstrom": [[3.921, 3.921, 0.0], [-11.762, 7.841, 0.0], [3.818, -5.559, 37.866]], "species": ["Zr", "Zr", "Zr", "Os", "Zr", "Os", "Zr", "Os", "Os", "Os", "Ge", "Ge", "Os", "Zr", "Os", "Zr", "Zr", "Zr", "Ge", "Zr", "Si", "Si", "Ge", "Si", "Si", "Si", "Ge", "Ge", "Ge", "Ge", "Ge", "Si", "Si", "Si", "Si", "Si", "Ge", "Ge", "Ge", "Ge", "Ge", "Si", "Si", "Si", "Si", "Si", "Ge", "Ge", "Ge", "Ge", "Ge", "Si", "Si", "Si", "Si", "Si", "Ge", "Ge", "Ge", "Ge", "Ge", "Si", "Si", "Si", "Si", "Si", "Ge", "Ge", "Ge", "Ge", "Ge", "Si", "Si", "Si", "Si", "Si", "Ge", "Ge", "Ge", "Ge", "Ge", "Si", "Si", "Si", "Si", "Si", "Ge", "Ge", "Ge", "Ge", "Ge", "Si", "Si", "Si", "Si", "Si", "Ge", "Ge", "Ge", "Ge", "Ge", "Si", "Si", "Si", "Si", "Si", "Zr", "Zr", "Zr", "Zr", "Zr", "Os", "Ge", "Ge", "Ge", "Ge", "Os", "Os", "Zr", "Os", "Zr", "Os", "Zr", "Os", "Zr", "Zr", "Os", "Os", "Os", "Os", "Os", "Zr", "Zr", "Zr", "Zr", "Zr", "Os", "Os", "Os", "Os", "Os", "Zr", "Zr", "Zr", "Zr", "Zr"], "cartesian_positions_angstrom": [[-5.775, 10.099, -16.493], [-0.34, 3.776, -16.328], [-3.494, 4.53, -16.276], [-7.769, 8.085, -16.386], [-6.59, 5.364, -16.212], [0.834, 1.126, -16.292], [2.901, 2.999, -16.171], [-4.664, 7.349, -16.258], [-2.308, 1.819, -16.223], [-1.542, 6.502, -16.151], [-7.147, 9.33, -14.251], [-4.697, 8.958, -14.146], [1.105, 3.454, -14.103], [-9.622, 8.066, -14.012], [-2.002, 4.063, -13.887], [0.018, 5.948, -13.848], [-0.752, 1.47, -13.873], [-3.258, 6.642, -13.829], [-5.054, 4.49, -13.806], [-6.62, 6.791, -13.381], [-8.764, 10.564, -13.006], [-3.399, 4.036, -11.938], [-0.186, 3.81, -11.989], [-4.661, 7.894, -11.76], [-11.08, 7.799, -11.612], [-8.436, 7.869, -11.573], [0.045, 5.924, -10.574], [-3.843, 5.933, -10.513], [-0.019, 1.925, -10.391], [-7.924, 5.84, -10.375], [-7.828, 9.792, -10.264], [-5.857, 5.837, -9.121], [-1.891, 5.945, -9.118], [-1.994, 1.939, -9.065], [1.926, 2.051, -8.974], [-5.879, 9.754, -8.888], [-1.949, 3.952, -7.717], [-1.926, 7.845, -7.658], [-5.869, 7.751, -7.613], [-9.813, 7.871, -7.613], [1.924, 3.974, -7.58], [-0.009, 0.012, -6.229], [-3.895, 7.827, -6.25], [-7.843, 7.834, -6.238], [-0.041, 3.928, -6.238], [-3.891, 3.93, -6.267], [0.0, 1.96, -4.852], [-7.841, 5.881, -4.852], [-7.841, 9.802, -4.852], [0.0, 5.881, -4.852], [-3.921, 5.881, -4.852], [-5.881, 9.802, -3.465], [-1.96, 5.881, -3.465], [-5.881, 5.881, -3.465], [1.96, 1.96, -3.465], [-1.96, 1.96, -3.465], [-9.802, 7.841, -2.079], [-5.881, 3.921, -2.079], [-5.881, 7.841, -2.079], [1.96, 3.921, -2.079], [-1.96, 3.921, -2.079], [-3.921, 7.841, -0.693], [0.0, 3.921, -0.693], [-3.921, 3.921, -0.693], [-7.841, 7.841, -0.693], [0.0, 0.0, -0.693], [-7.841, 5.881, 0.693], [0.0, 5.881, 0.693], [-3.921, 5.881, 0.693], [-7.841, 9.802, 0.693], [0.0, 1.96, 0.693], [-1.96, 5.881, 2.079], [1.96, 1.96, 2.079], [-1.96, 1.96, 2.079], [-5.881, 5.881, 2.079], [-5.881, 9.802, 2.079], [-5.881, 3.921, 3.465], [1.96, 3.921, 3.465], [-1.96, 3.921, 3.465], [-5.881, 7.841, 3.465], [-9.802, 7.841, 3.465], [0.0, 3.921, 4.852], [-7.841, 7.841, 4.852], [0.0, 0.0, 4.852], [-3.921, 3.921, 4.852], [-3.921, 7.841, 4.852], [0.048, 5.887, 6.237], [-7.866, 9.795, 6.238], [0.001, 1.964, 6.305], [-3.901, 5.884, 6.254], [-7.871, 5.866, 6.188], [-5.94, 5.858, 7.562], [-5.89, 9.752, 7.582], [-1.886, 5.906, 7.627], [-9.771, 9.777, 7.71], [-1.974, 1.999, 7.732], [-6.023, 7.798, 8.945], [-5.892, 3.957, 8.998], [-9.744, 7.703, 9.068], [2.01, 3.926, 9.121], [-1.942, 4.028, 9.106], [-4.044, 7.151, 10.111], [-3.95, 4.755, 10.308], [-7.86, 6.814, 10.403], [-7.752, 10.959, 10.438], [0.045, 3.404, 10.46], [-1.094, 1.233, 11.835], [-9.483, 8.85, 11.837], [-6.112, 8.296, 11.859], [-6.455, 4.571, 11.95], [-1.432, 4.915, 12.288], [-4.056, 6.176, 12.324], [-3.811, 3.409, 12.459], [0.914, 3.37, 12.805], [-8.251, 6.435, 12.814], [-7.487, 10.729, 12.85], [-6.595, 5.821, 14.641], [2.656, 3.297, 14.739], [-2.488, 2.1, 14.595], [-3.519, 4.865, 14.701], [-4.621, 7.764, 14.61], [-9.815, 6.531, 14.769], [-7.84, 8.497, 14.706], [-0.484, 4.039, 14.758], [0.679, 1.318, 14.695], [-1.633, 6.897, 14.675], [-0.843, 1.713, 16.975], [-9.446, 8.823, 17.002], [-3.962, 2.522, 16.933], [-3.155, 7.32, 16.94], [-6.276, 8.108, 16.983], [1.11, 3.689, 17.028], [-7.492, 10.789, 17.057], [-2.024, 4.5, 16.968], [-5.1, 5.357, 16.942], [-8.218, 6.126, 17.009], [2.691, 3.321, 19.346], [-9.844, 6.484, 19.314], [-0.406, 4.094, 19.256], [-3.566, 4.944, 19.249], [-6.67, 5.715, 19.296], [0.745, 1.361, 19.341], [-7.87, 8.43, 19.315], [-2.384, 2.133, 19.246], [-1.599, 6.921, 19.238], [-4.729, 7.66, 19.293]]}, "structure_relaxed_in_r2scan": {"lattice_angstrom": [[3.921, 3.921, 0.0], [-11.762, 7.841, 0.0], [3.829, -5.53, 37.78]], "species": ["Zr", "Zr", "Zr", "Os", "Zr", "Os", "Zr", "Os", "Os", "Os", "Ge", "Ge", "Os", "Zr", "Os", "Zr", "Zr", "Zr", "Ge", "Zr", "Si", "Si", "Ge", "Si", "Si", "Si", "Ge", "Ge", "Ge", "Ge", "Ge", "Si", "Si", "Si", "Si", "Si", "Ge", "Ge", "Ge", "Ge", "Ge", "Si", "Si", "Si", "Si", "Si", "Ge", "Ge", "Ge", "Ge", "Ge", "Si", "Si", "Si", "Si", "Si", "Ge", "Ge", "Ge", "Ge", "Ge", "Si", "Si", "Si", "Si", "Si", "Ge", "Ge", "Ge", "Ge", "Ge", "Si", "Si", "Si", "Si", "Si", "Ge", "Ge", "Ge", "Ge", "Ge", "Si", "Si", "Si", "Si", "Si", "Ge", "Ge", "Ge", "Ge", "Ge", "Si", "Si", "Si", "Si", "Si", "Ge", "Ge", "Ge", "Ge", "Ge", "Si", "Si", "Si", "Si", "Si", "Zr", "Zr", "Zr", "Zr", "Zr", "Os", "Ge", "Ge", "Ge", "Ge", "Os", "Os", "Zr", "Os", "Zr", "Os", "Zr", "Os", "Zr", "Zr", "Os", "Os", "Os", "Os", "Os", "Zr", "Zr", "Zr", "Zr", "Zr", "Os", "Os", "Os", "Os", "Os", "Zr", "Zr", "Zr", "Zr", "Zr"], "cartesian_positions_angstrom": [[-5.754, 10.079, -16.355], [-0.381, 3.719, -16.296], [-3.548, 4.434, -16.182], [-7.749, 8.077, -16.259], [-6.617, 5.168, -16.191], [0.804, 1.093, -16.234], [2.858, 2.999, -16.16], [-4.698, 7.191, -16.125], [-2.344, 1.773, -16.177], [-1.574, 6.393, -16.099], [-7.156, 9.613, -14.111], [-4.566, 8.998, -13.978], [1.065, 3.437, -14.078], [-9.485, 8.156, -13.856], [-1.943, 3.923, -13.863], [-0.026, 5.954, -13.814], [-0.765, 1.394, -13.807], [-3.43, 6.322, -13.692], [-5.467, 4.363, -13.513], [-6.523, 6.976, -13.813], [-8.991, 10.524, -12.755], [-3.413, 4.032, -11.964], [-0.208, 3.801, -11.961], [-4.946, 7.889, -11.73], [-11.152, 7.784, -11.678], [-7.836, 7.893, -11.617], [0.021, 5.949, -10.561], [-3.905, 5.943, -10.537], [-0.016, 1.896, -10.374], [-7.984, 5.837, -10.361], [-7.729, 9.804, -10.205], [-5.905, 5.791, -9.108], [-1.94, 5.957, -9.123], [-1.996, 1.943, -9.057], [1.962, 2.019, -8.995], [-5.839, 9.808, -8.794], [-1.962, 3.954, -7.722], [-1.935, 7.83, -7.63], [-5.875, 7.746, -7.621], [-9.793, 7.907, -7.561], [1.931, 3.953, -7.602], [-0.015, 0.015, -6.226], [-3.908, 7.822, -6.245], [-7.823, 7.84, -6.218], [-0.036, 3.926, -6.25], [-3.893, 3.928, -6.26], [0.0, 1.96, -4.852], [-7.841, 5.881, -4.852], [-7.841, 9.802, -4.852], [0.0, 5.881, -4.852], [-3.921, 5.881, -4.852], [-5.881, 9.802, -3.465], [-1.96, 5.881, -3.465], [-5.881, 5.881, -3.465], [1.96, 1.96, -3.465], [-1.96, 1.96, -3.465], [-9.802, 7.841, -2.079], [-5.881, 3.921, -2.079], [-5.881, 7.841, -2.079], [1.96, 3.921, -2.079], [-1.96, 3.921, -2.079], [-3.921, 7.841, -0.693], [0.0, 3.921, -0.693], [-3.921, 3.921, -0.693], [-7.841, 7.841, -0.693], [0.0, 0.0, -0.693], [-7.841, 5.881, 0.693], [0.0, 5.881, 0.693], [-3.921, 5.881, 0.693], [-7.841, 9.802, 0.693], [0.0, 1.96, 0.693], [-1.96, 5.881, 2.079], [1.96, 1.96, 2.079], [-1.96, 1.96, 2.079], [-5.881, 5.881, 2.079], [-5.881, 9.802, 2.079], [-5.881, 3.921, 3.465], [1.96, 3.921, 3.465], [-1.96, 3.921, 3.465], [-5.881, 7.841, 3.465], [-9.802, 7.841, 3.465], [0.0, 3.921, 4.852], [-7.841, 7.841, 4.852], [0.0, 0.0, 4.852], [-3.921, 3.921, 4.852], [-3.921, 7.841, 4.852], [0.045, 5.891, 6.225], [-7.859, 9.801, 6.232], [0.012, 1.965, 6.306], [-3.91, 5.885, 6.254], [-7.866, 5.874, 6.182], [-5.942, 5.864, 7.562], [-5.88, 9.766, 7.572], [-1.894, 5.9, 7.606], [-9.756, 9.764, 7.712], [-1.976, 1.981, 7.712], [-6.031, 7.809, 8.943], [-5.918, 3.947, 8.992], [-9.73, 7.688, 9.115], [2.022, 3.909, 9.143], [-1.904, 4.021, 9.085], [-4.058, 7.084, 10.093], [-3.933, 4.734, 10.271], [-7.825, 6.68, 10.39], [-7.704, 10.75, 10.461], [0.055, 3.222, 10.435], [-1.124, 1.094, 11.781], [-9.519, 8.742, 11.833], [-6.108, 8.369, 11.754], [-6.435, 4.543, 11.894], [-1.472, 4.833, 12.246], [-3.957, 6.092, 12.332], [-3.79, 3.322, 12.424], [0.864, 3.278, 12.778], [-8.203, 6.43, 12.788], [-7.508, 10.694, 12.846], [-6.611, 5.786, 14.615], [2.614, 3.246, 14.717], [-2.488, 2.072, 14.608], [-3.517, 4.797, 14.668], [-4.616, 7.709, 14.552], [-9.788, 6.5, 14.728], [-7.824, 8.479, 14.677], [-0.498, 4.008, 14.739], [0.664, 1.262, 14.682], [-1.643, 6.853, 14.658], [-0.857, 1.692, 16.964], [-9.464, 8.792, 16.976], [-3.966, 2.498, 16.946], [-3.152, 7.297, 16.924], [-6.281, 8.077, 16.947], [1.098, 3.657, 17.014], [-7.505, 10.75, 17.028], [-2.026, 4.476, 16.979], [-5.091, 5.325, 16.915], [-8.218, 6.09, 16.98], [2.677, 3.277, 19.308], [-9.866, 6.446, 19.277], [-0.421, 4.08, 19.262], [-3.552, 4.931, 19.252], [-6.673, 5.689, 19.26], [0.725, 1.306, 19.312], [-7.885, 8.392, 19.283], [-2.388, 2.115, 19.269], [-1.586, 6.9, 19.246], [-4.731, 7.637, 19.261]]}}, {"contact_face": "(111)", "contact_strains_percent": [1.7, -2.2], "area_angstrom2": 92.2, "formula": "Ge48Os32Si54Zr33", "electron_barrier_eV": 0.34, "hole_barrier_eV": 0.7, "interface_energy_J_per_m2": 0.86, "rough_electron_barriers_at_the_semiconductors_upper_and_lower_faces_from_the_field_in_its_middle_eV": [0.39, 0.28], "depth_of_the_deepest_atom_whose_bonding_differs_from_the_bulks_angstrom": 4.3, "k_mesh": [4, 2, 1], "largest_force_eV_per_angstrom": 0.021, "relaxation_settled": true, "thickest_mixed_layer_angstrom": 1.8, "contact_atoms": 65, "contact_atoms_over_3.6_angstrom_from_the_semiconductors": 35, "structure_from_the_learned_potential": {"lattice_angstrom": [[-7.841, 0.0, 0.0], [-3.921, -11.762, 0.0], [1.423, -5.222, 35.572]], "species": ["Zr", "Zr", "Zr", "Zr", "Zr", "Os", "Os", "Os", "Os", "Os", "Zr", "Zr", "Zr", "Zr", "Zr", "Os", "Os", "Os", "Os", "Si", "Si", "Si", "Si", "Si", "Si", "Zr", "Ge", "Ge", "Ge", "Ge", "Ge", "Ge", "Si", "Si", "Si", "Si", "Si", "Si", "Ge", "Ge", "Ge", "Ge", "Ge", "Ge", "Si", "Si", "Si", "Si", "Si", "Si", "Ge", "Ge", "Ge", "Ge", "Ge", "Ge", "Si", "Si", "Si", "Si", "Si", "Si", "Ge", "Ge", "Ge", "Ge", "Ge", "Ge", "Si", "Si", "Si", "Si", "Si", "Si", "Ge", "Ge", "Ge", "Ge", "Ge", "Ge", "Si", "Si", "Si", "Si", "Si", "Si", "Ge", "Ge", "Ge", "Ge", "Ge", "Ge", "Si", "Si", "Si", "Si", "Si", "Si", "Ge", "Ge", "Ge", "Ge", "Ge", "Ge", "Si", "Si", "Si", "Si", "Si", "Si", "Ge", "Ge", "Ge", "Ge", "Ge", "Ge", "Zr", "Si", "Si", "Zr", "Si", "Si", "Si", "Si", "Os", "Os", "Os", "Zr", "Zr", "Zr", "Zr", "Zr", "Os", "Os", "Os", "Os", "Os", "Zr", "Zr", "Zr", "Zr", "Zr", "Os", "Os", "Os", "Os", "Os", "Zr", "Zr", "Zr", "Zr", "Zr", "Os", "Os", "Os", "Os", "Os", "Zr", "Zr", "Zr", "Zr", "Zr", "Os", "Os", "Os", "Os", "Os"], "cartesian_positions_angstrom": [[-7.449, -0.282, -15.738], [-7.481, -9.678, -15.647], [-3.568, -2.638, -15.595], [-3.535, -7.338, -15.537], [-7.539, -4.934, -15.538], [-4.891, -9.621, -14.804], [-4.75, -0.285, -14.779], [-0.976, -2.687, -14.68], [-4.91, -4.83, -14.637], [-8.815, -7.396, -14.545], [-6.105, -7.207, -13.707], [-1.881, -0.329, -13.644], [-6.395, -2.235, -13.468], [-10.188, -10.052, -13.575], [-2.453, -5.205, -13.414], [-7.447, -9.716, -12.838], [-3.53, -2.515, -12.827], [-7.412, -4.862, -12.799], [-3.507, -7.855, -12.428], [-5.065, -9.749, -12.48], [-4.418, -0.219, -12.446], [-1.16, -3.051, -12.288], [-5.061, -4.395, -12.252], [-8.845, -7.788, -12.154], [-11.531, -11.639, -11.674], [-6.171, -8.007, -10.724], [-3.966, -6.039, -10.696], [-8.043, -5.901, -10.6], [-3.92, -1.678, -10.426], [-3.563, -9.532, -10.418], [-7.97, -1.84, -10.407], [-7.737, -10.512, -10.381], [-2.092, -5.814, -9.13], [-5.927, -1.966, -9.106], [-5.943, -5.895, -9.115], [-5.702, -9.895, -8.963], [-2.02, -1.871, -8.966], [-9.584, -9.813, -8.953], [-5.897, -3.922, -7.7], [-9.757, -7.774, -7.683], [-2.005, -3.903, -7.677], [-5.898, -0.034, -7.629], [-5.888, -7.842, -7.625], [-1.908, -0.015, -7.506], [-7.847, -7.824, -6.242], [-7.866, -3.928, -6.28], [-3.884, -7.841, -6.276], [-3.944, -3.925, -6.262], [-3.94, 0.004, -6.231], [0.05, -0.003, -6.187], [-7.841, -5.881, -4.852], [-7.841, -1.96, -4.852], [-3.921, -5.881, -4.852], [-3.921, -1.96, -4.852], [-7.841, -9.802, -4.852], [-3.921, -9.802, -4.852], [-5.881, -9.802, -3.465], [-5.881, -5.881, -3.465], [-9.802, -9.802, -3.465], [-1.96, -5.881, -3.465], [-1.96, -1.96, -3.465], [-5.881, -1.96, -3.465], [-5.881, -7.841, -2.079], [-5.881, -3.921, -2.079], [-9.802, -7.841, -2.079], [-1.96, -3.921, -2.079], [-5.881, -11.762, -2.079], [-9.802, -11.762, -2.079], [-3.921, -11.762, -0.693], [-3.921, -7.841, -0.693], [-7.841, -11.762, -0.693], [-7.841, -7.841, -0.693], [-7.841, -3.921, -0.693], [-3.921, -3.921, -0.693], [-3.921, -9.802, 0.693], [-3.921, -5.881, 0.693], [-7.841, -9.802, 0.693], [-7.841, -5.881, 0.693], [-7.841, -1.96, 0.693], [-3.921, -1.96, 0.693], [-5.881, -1.96, 2.079], [-9.802, -9.802, 2.079], [-1.96, -1.96, 2.079], [-5.881, -9.802, 2.079], [-5.881, -5.881, 2.079], [-1.96, -5.881, 2.079], [-9.802, -11.762, 3.465], [-9.802, -7.841, 3.465], [-5.881, -11.762, 3.465], [-5.881, -7.841, 3.465], [-5.881, -3.921, 3.465], [-1.96, -3.921, 3.465], [-3.921, -3.921, 4.852], [-7.841, -11.762, 4.852], [-7.841, -3.921, 4.852], [-3.921, -11.762, 4.852], [-3.921, -7.841, 4.852], [-7.841, -7.841, 4.852], [-3.83, -1.956, 6.284], [-7.832, -9.809, 6.273], [-7.603, -1.97, 6.177], [-3.993, -9.791, 6.199], [-4.0, -5.855, 6.269], [-7.937, -5.904, 6.232], [-1.692, -1.946, 7.525], [-9.881, -9.738, 7.53], [-2.045, -5.783, 7.658], [-6.015, -5.874, 7.656], [-5.875, -9.839, 7.761], [-5.795, -2.122, 7.844], [-0.834, -0.023, 8.875], [-10.08, -11.652, 8.911], [-10.185, -7.794, 8.915], [-1.478, -3.867, 9.071], [-5.986, -7.791, 9.121], [-6.669, -4.083, 9.16], [-3.552, -1.392, 9.367], [-8.189, -8.635, 9.966], [-8.689, -10.858, 10.736], [-6.083, -10.209, 10.815], [-4.241, -8.139, 10.84], [-4.57, -3.268, 10.989], [-1.179, -1.056, 11.032], [-8.643, -5.427, 11.062], [-6.177, -5.08, 11.449], [-9.805, -7.651, 11.495], [-2.135, -3.236, 11.521], [-11.106, -10.414, 12.135], [-3.466, -5.528, 12.27], [-7.274, -2.953, 12.333], [-7.152, -7.631, 12.294], [-3.612, -0.89, 12.415], [-8.604, -10.156, 13.196], [-4.614, -7.915, 13.249], [-0.874, -0.776, 13.364], [-8.625, -5.45, 13.423], [-4.69, -3.166, 13.438], [-6.002, -10.192, 14.188], [-9.891, -7.887, 14.246], [-6.001, -5.437, 14.302], [-2.108, -3.158, 14.347], [-6.047, -0.756, 14.337], [-3.432, -0.768, 15.235], [-3.414, -10.207, 15.16], [-7.289, -7.846, 15.166], [-3.402, -5.529, 15.198], [-7.333, -3.104, 15.22], [-8.633, -5.51, 16.179], [-4.724, -3.122, 16.217], [-0.829, -0.744, 16.204], [-8.639, -10.195, 16.148], [-4.704, -7.871, 16.136], [-2.117, -3.125, 17.136], [-6.054, -0.766, 17.147], [-6.05, -10.187, 17.115], [-9.947, -7.874, 17.11], [-6.021, -5.497, 17.097], [-7.345, -7.876, 18.042], [-3.395, -5.515, 18.034], [-7.346, -3.11, 18.044], [-3.452, -0.757, 18.104], [-3.442, -10.18, 18.094], [-8.629, -5.509, 19.008], [-4.74, -3.139, 19.045], [-0.838, -0.731, 19.074], [-8.695, -10.224, 19.087], [-4.754, -7.834, 19.039]]}, "structure_relaxed_in_r2scan": {"lattice_angstrom": [[-7.841, 0.0, 0.0], [-3.921, -11.762, 0.0], [1.452, -5.201, 35.57]], "species": ["Zr", "Zr", "Zr", "Zr", "Zr", "Os", "Os", "Os", "Os", "Os", "Zr", "Zr", "Zr", "Zr", "Zr", "Os", "Os", "Os", "Os", "Si", "Si", "Si", "Si", "Si", "Si", "Zr", "Ge", "Ge", "Ge", "Ge", "Ge", "Ge", "Si", "Si", "Si", "Si", "Si", "Si", "Ge", "Ge", "Ge", "Ge", "Ge", "Ge", "Si", "Si", "Si", "Si", "Si", "Si", "Ge", "Ge", "Ge", "Ge", "Ge", "Ge", "Si", "Si", "Si", "Si", "Si", "Si", "Ge", "Ge", "Ge", "Ge", "Ge", "Ge", "Si", "Si", "Si", "Si", "Si", "Si", "Ge", "Ge", "Ge", "Ge", "Ge", "Ge", "Si", "Si", "Si", "Si", "Si", "Si", "Ge", "Ge", "Ge", "Ge", "Ge", "Ge", "Si", "Si", "Si", "Si", "Si", "Si", "Ge", "Ge", "Ge", "Ge", "Ge", "Ge", "Si", "Si", "Si", "Si", "Si", "Si", "Ge", "Ge", "Ge", "Ge", "Ge", "Ge", "Zr", "Si", "Si", "Zr", "Si", "Si", "Si", "Si", "Os", "Os", "Os", "Zr", "Zr", "Zr", "Zr", "Zr", "Os", "Os", "Os", "Os", "Os", "Zr", "Zr", "Zr", "Zr", "Zr", "Os", "Os", "Os", "Os", "Os", "Zr", "Zr", "Zr", "Zr", "Zr", "Os", "Os", "Os", "Os", "Os", "Zr", "Zr", "Zr", "Zr", "Zr", "Os", "Os", "Os", "Os", "Os"], "cartesian_positions_angstrom": [[-7.477, -0.233, -15.713], [-7.511, -9.612, -15.636], [-3.576, -2.571, -15.62], [-3.567, -7.27, -15.488], [-7.574, -4.892, -15.553], [-4.891, -9.59, -14.818], [-4.77, -0.221, -14.796], [-0.975, -2.61, -14.689], [-4.93, -4.749, -14.656], [-8.825, -7.375, -14.535], [-6.118, -7.104, -13.671], [-1.92, -0.268, -13.631], [-6.377, -2.235, -13.495], [-10.185, -10.027, -13.557], [-2.511, -5.192, -13.367], [-7.437, -9.647, -12.785], [-3.559, -2.461, -12.81], [-7.385, -4.762, -12.812], [-3.497, -7.864, -12.38], [-5.068, -9.696, -12.504], [-4.465, -0.182, -12.456], [-1.206, -2.997, -12.297], [-5.05, -4.351, -12.245], [-8.866, -7.779, -12.118], [-11.598, -11.648, -11.715], [-6.164, -8.029, -10.685], [-3.985, -6.027, -10.695], [-8.028, -5.878, -10.653], [-3.9, -1.635, -10.422], [-3.65, -9.59, -10.392], [-7.962, -1.842, -10.419], [-7.761, -10.547, -10.353], [-2.068, -5.806, -9.143], [-5.92, -1.967, -9.119], [-5.948, -5.872, -9.107], [-5.741, -9.926, -8.928], [-1.997, -1.886, -8.96], [-9.63, -9.825, -8.961], [-5.895, -3.91, -7.69], [-9.759, -7.774, -7.695], [-1.998, -3.914, -7.669], [-5.905, -0.044, -7.632], [-5.902, -7.838, -7.625], [-1.919, -0.044, -7.489], [-7.856, -7.825, -6.237], [-7.866, -3.927, -6.274], [-3.888, -7.845, -6.281], [-3.937, -3.925, -6.259], [-3.95, 0.0, -6.224], [0.048, -0.005, -6.181], [-7.841, -5.881, -4.852], [-7.841, -1.96, -4.852], [-3.921, -5.881, -4.852], [-3.921, -1.96, -4.852], [-7.841, -9.802, -4.852], [-3.921, -9.802, -4.852], [-5.881, -9.802, -3.465], [-5.881, -5.881, -3.465], [-9.802, -9.802, -3.465], [-1.96, -5.881, -3.465], [-1.96, -1.96, -3.465], [-5.881, -1.96, -3.465], [-5.881, -7.841, -2.079], [-5.881, -3.921, -2.079], [-9.802, -7.841, -2.079], [-1.96, -3.921, -2.079], [-5.881, -11.762, -2.079], [-9.802, -11.762, -2.079], [-3.921, -11.762, -0.693], [-3.921, -7.841, -0.693], [-7.841, -11.762, -0.693], [-7.841, -7.841, -0.693], [-7.841, -3.921, -0.693], [-3.921, -3.921, -0.693], [-3.921, -9.802, 0.693], [-3.921, -5.881, 0.693], [-7.841, -9.802, 0.693], [-7.841, -5.881, 0.693], [-7.841, -1.96, 0.693], [-3.921, -1.96, 0.693], [-5.881, -1.96, 2.079], [-9.802, -9.802, 2.079], [-1.96, -1.96, 2.079], [-5.881, -9.802, 2.079], [-5.881, -5.881, 2.079], [-1.96, -5.881, 2.079], [-9.802, -11.762, 3.465], [-9.802, -7.841, 3.465], [-5.881, -11.762, 3.465], [-5.881, -7.841, 3.465], [-5.881, -3.921, 3.465], [-1.96, -3.921, 3.465], [-3.921, -3.921, 4.852], [-7.841, -11.762, 4.852], [-7.841, -3.921, 4.852], [-3.921, -11.762, 4.852], [-3.921, -7.841, 4.852], [-7.841, -7.841, 4.852], [-3.849, -1.957, 6.292], [-7.81, -9.81, 6.282], [-7.572, -1.966, 6.206], [-3.95, -9.794, 6.196], [-4.004, -5.858, 6.263], [-7.965, -5.908, 6.217], [-1.706, -1.924, 7.491], [-9.852, -9.723, 7.554], [-2.059, -5.751, 7.667], [-6.034, -5.874, 7.605], [-5.822, -9.8, 7.744], [-5.776, -2.179, 7.914], [-0.816, 0.024, 8.94], [-10.065, -11.65, 8.916], [-10.255, -7.76, 8.922], [-1.493, -3.81, 9.038], [-6.02, -7.762, 9.108], [-6.722, -4.124, 9.127], [-3.508, -1.248, 9.408], [-8.227, -8.56, 9.982], [-8.734, -10.788, 10.779], [-6.134, -10.114, 10.827], [-4.285, -8.015, 10.838], [-4.568, -3.176, 10.938], [-1.202, -0.959, 11.056], [-8.676, -5.326, 11.051], [-6.196, -4.948, 11.458], [-9.833, -7.533, 11.482], [-2.158, -3.154, 11.492], [-11.184, -10.264, 12.178], [-3.504, -5.428, 12.254], [-7.284, -2.844, 12.314], [-7.185, -7.521, 12.288], [-3.588, -0.79, 12.426], [-8.648, -10.091, 13.228], [-4.669, -7.81, 13.277], [-0.858, -0.64, 13.372], [-8.649, -5.358, 13.412], [-4.714, -3.05, 13.426], [-6.038, -10.081, 14.21], [-9.912, -7.786, 14.247], [-6.012, -5.35, 14.306], [-2.108, -3.051, 14.336], [-6.057, -0.662, 14.319], [-3.432, -0.69, 15.247], [-3.426, -10.102, 15.174], [-7.314, -7.742, 15.165], [-3.404, -5.419, 15.18], [-7.339, -3.016, 15.205], [-8.64, -5.411, 16.177], [-4.727, -3.03, 16.216], [-0.829, -0.663, 16.217], [-8.656, -10.116, 16.16], [-4.714, -7.769, 16.152], [-2.118, -3.036, 17.131], [-6.048, -0.688, 17.151], [-6.056, -10.103, 17.106], [-9.955, -7.772, 17.101], [-6.027, -5.406, 17.098], [-7.349, -7.788, 18.031], [-3.404, -5.417, 18.018], [-7.345, -3.031, 18.036], [-3.458, -0.673, 18.118], [-3.444, -10.108, 18.09], [-8.627, -5.408, 18.996], [-4.739, -3.056, 19.034], [-0.826, -0.659, 19.069], [-8.692, -10.13, 19.076], [-4.751, -7.757, 19.017]]}}, {"contact_face": "(110)", "contact_strains_percent": [3.8, -2.2], "area_angstrom2": 92.2, "formula": "Ge55Os33Si59Zr37", "electron_barrier_eV": 0.66, "hole_barrier_eV": 0.37, "interface_energy_J_per_m2": 0.86, "k_mesh": [6, 2, 1], "largest_force_eV_per_angstrom": 0.087, "relaxation_settled": true, "thickest_mixed_layer_angstrom": 2.5, "contact_atoms": 70, "contact_atoms_over_3.6_angstrom_from_the_semiconductors": 37, "structure_from_the_learned_potential": {"lattice_angstrom": [[3.921, 3.921, 0.0], [-11.762, 11.762, 0.0], [7.065, -3.941, 39.78]], "species": ["Zr", "Zr", "Zr", "Zr", "Zr", "Os", "Os", "Zr", "Os", "Os", "Os", "Os", "Si", "Zr", "Os", "Os", "Zr", "Os", "Os", "Os", "Zr", "Zr", "Zr", "Zr", "Si", "Si", "Si", "Ge", "Ge", "Ge", "Zr", "Ge", "Ge", "Ge", "Si", "Si", "Si", "Si", "Si", "Si", "Ge", "Ge", "Ge", "Ge", "Ge", "Ge", "Si", "Si", "Si", "Si", "Si", "Si", "Ge", "Ge", "Ge", "Ge", "Ge", "Ge", "Si", "Si", "Si", "Si", "Si", "Si", "Ge", "Ge", "Ge", "Ge", "Ge", "Ge", "Si", "Si", "Si", "Si", "Si", "Si", "Ge", "Ge", "Ge", "Ge", "Ge", "Ge", "Si", "Si", "Si", "Si", "Si", "Si", "Ge", "Ge", "Ge", "Ge", "Ge", "Ge", "Si", "Si", "Si", "Si", "Si", "Si", "Ge", "Ge", "Ge", "Ge", "Ge", "Ge", "Si", "Si", "Si", "Si", "Si", "Si", "Ge", "Ge", "Ge", "Ge", "Ge", "Ge", "Si", "Si", "Si", "Si", "Si", "Si", "Ge", "Ge", "Ge", "Ge", "Ge", "Ge", "Ge", "Si", "Si", "Si", "Si", "Si", "Zr", "Zr", "Zr", "Zr", "Zr", "Os", "Zr", "Os", "Os", "Os", "Si", "Si", "Os", "Os", "Zr", "Os", "Os", "Os", "Os", "Zr", "Zr", "Zr", "Zr", "Zr", "Zr", "Os", "Zr", "Os", "Zr", "Os", "Zr", "Os", "Zr", "Os", "Zr", "Os", "Zr", "Os", "Zr", "Os", "Zr", "Os", "Zr", "Os", "Zr", "Os", "Zr", "Os"], "cartesian_positions_angstrom": [[0.088, 4.123, -15.523], [-8.983, 10.608, -15.487], [-3.192, 4.759, -15.497], [3.386, 3.44, -15.455], [-2.54, 9.376, -15.425], [-1.872, 2.15, -15.45], [-1.195, 6.725, -15.456], [-5.795, 9.977, -15.344], [-4.512, 7.391, -15.413], [-10.331, 13.214, -15.388], [-7.774, 8.007, -15.336], [-7.074, 12.633, -15.313], [-10.41, 10.859, -13.24], [-2.793, 7.083, -13.271], [1.661, 3.833, -13.251], [-1.551, 4.434, -13.244], [-0.237, 1.847, -13.179], [-7.59, 10.31, -13.139], [-4.706, 5.078, -13.114], [-4.177, 9.574, -13.05], [0.418, 6.427, -12.987], [-8.638, 12.949, -12.99], [-6.22, 7.685, -12.984], [-5.493, 12.092, -12.825], [3.422, 3.652, -11.622], [0.063, 3.987, -11.476], [-2.881, 5.032, -11.331], [-4.301, 7.421, -11.019], [-7.809, 9.685, -10.71], [-4.086, 10.539, -10.659], [-1.659, 8.091, -10.574], [-7.854, 13.452, -10.338], [0.006, 1.854, -10.234], [0.176, 5.973, -10.137], [-5.913, 6.495, -9.408], [-5.926, 9.98, -9.176], [-1.992, 5.631, -9.144], [-9.729, 9.836, -9.151], [-9.765, 13.634, -8.937], [-1.862, 1.9, -8.793], [-2.016, 7.861, -7.797], [-5.893, 11.85, -7.694], [-5.879, 8.075, -7.659], [-9.784, 11.691, -7.607], [1.977, 3.825, -7.537], [-1.962, 3.889, -7.512], [-7.854, 7.861, -6.282], [-7.816, 11.765, -6.247], [-0.091, 7.833, -6.273], [-3.906, 7.861, -6.298], [0.03, -0.026, -6.212], [0.012, 3.925, -6.19], [-7.841, 9.802, -4.852], [-7.841, 13.722, -4.852], [-3.921, 5.881, -4.852], [-3.921, 9.802, -4.852], [0.0, 1.96, -4.852], [0.0, 5.881, -4.852], [-5.881, 5.881, -3.465], [-5.881, 9.802, -3.465], [1.96, 5.881, -3.465], [-1.96, 5.881, -3.465], [-9.802, 9.802, -3.465], [1.96, 1.96, -3.465], [-5.881, 7.841, -2.079], [-5.881, 11.762, -2.079], [-1.96, 3.921, -2.079], [-1.96, 7.841, -2.079], [-9.802, 11.762, -2.079], [1.96, 3.921, -2.079], [0.0, 7.841, -0.693], [-3.921, 7.841, -0.693], [0.0, 0.0, -0.693], [0.0, 3.921, -0.693], [-3.921, 11.762, -0.693], [-7.841, 11.762, -0.693], [-3.921, 5.881, 0.693], [-3.921, 9.802, 0.693], [0.0, 1.96, 0.693], [0.0, 5.881, 0.693], [-7.841, 9.802, 0.693], [-7.841, 13.722, 0.693], [1.96, 5.881, 2.079], [-1.96, 5.881, 2.079], [-9.802, 9.802, 2.079], [1.96, 1.96, 2.079], [-5.881, 5.881, 2.079], [-5.881, 9.802, 2.079], [-1.96, 3.921, 3.465], [-1.96, 7.841, 3.465], [-9.802, 11.762, 3.465], [1.96, 3.921, 3.465], [-5.881, 7.841, 3.465], [-5.881, 11.762, 3.465], [0.0, 0.0, 4.852], [0.0, 3.921, 4.852], [-3.921, 11.762, 4.852], [-7.841, 11.762, 4.852], [0.0, 7.841, 4.852], [-3.921, 7.841, 4.852], [-0.071, 1.973, 6.27], [0.018, 5.878, 6.241], [-7.789, 9.792, 6.233], [-7.851, 13.728, 6.235], [-3.903, 5.877, 6.273], [-3.928, 9.794, 6.209], [-5.845, 13.686, 7.564], [1.914, 2.027, 7.599], [-2.005, 9.774, 7.608], [-5.827, 9.744, 7.656], [-1.896, 5.883, 7.665], [1.89, 5.921, 7.748], [-9.785, 11.77, 8.854], [-5.774, 11.735, 8.982], [-1.966, 7.85, 9.044], [-5.838, 7.766, 9.051], [1.863, 3.923, 9.12], [-2.04, 3.986, 9.169], [-7.818, 11.786, 10.193], [-7.774, 15.618, 10.266], [-3.887, 7.142, 10.338], [-4.026, 4.726, 10.402], [-7.763, 7.817, 10.453], [-0.131, 3.854, 10.628], [-7.8, 9.904, 11.59], [-7.698, 13.655, 11.625], [-0.007, 1.719, 11.815], [-0.302, 5.45, 12.469], [-3.66, 10.49, 12.524], [-3.482, 8.029, 12.521], [-0.738, 8.024, 12.678], [2.118, 2.285, 12.96], [-9.696, 9.892, 13.062], [2.047, 4.6, 13.07], [-6.034, 10.226, 13.162], [-1.878, 4.385, 14.119], [0.595, 0.808, 14.764], [-5.297, 7.518, 14.818], [-2.187, 6.975, 14.896], [-7.862, 12.494, 14.958], [-4.599, 11.878, 14.981], [-4.073, 4.905, 15.062], [0.934, 5.905, 15.137], [2.173, 3.282, 15.193], [-9.704, 10.45, 15.302], [-6.58, 9.922, 15.366], [-0.349, 3.2, 15.39], [-3.229, 9.442, 15.426], [-1.035, 1.755, 17.343], [-3.597, 7.122, 17.33], [-2.209, 4.498, 17.22], [-9.541, 12.83, 17.361], [-6.886, 7.606, 17.394], [-0.338, 6.5, 17.43], [-6.262, 12.21, 17.441], [-7.59, 14.782, 17.391], [-4.966, 9.636, 17.512], [-1.567, 9.037, 17.492], [-8.222, 10.256, 17.517], [0.96, 3.747, 17.599], [-5.228, 7.342, 19.755], [-3.267, 9.298, 19.759], [-1.952, 6.711, 19.71], [-3.89, 4.775, 19.722], [-4.606, 11.9, 19.76], [-6.564, 9.926, 19.768], [0.625, 1.443, 19.724], [2.588, 3.427, 19.752], [-7.886, 12.568, 19.724], [-9.856, 10.607, 19.75], [1.298, 6.108, 19.722], [-0.685, 4.123, 19.736], [-1.636, 8.979, 22.048], [-3.597, 7.014, 22.055], [-2.29, 4.406, 22.044], [-0.33, 6.383, 22.056], [-4.916, 9.617, 22.044], [-6.864, 7.646, 22.053], [-7.552, 14.885, 22.019], [-9.517, 12.922, 22.033], [-8.2, 10.294, 22.032], [-6.244, 12.251, 22.021], [0.96, 3.774, 22.056], [-1.011, 1.816, 22.048]]}, "structure_relaxed_in_r2scan": {"lattice_angstrom": [[3.921, 3.921, 0.0], [-11.762, 11.762, 0.0], [6.973, -3.783, 39.75]], "species": ["Zr", "Zr", "Zr", "Zr", "Zr", "Os", "Os", "Zr", "Os", "Os", "Os", "Os", "Si", "Zr", "Os", "Os", "Zr", "Os", "Os", "Os", "Zr", "Zr", "Zr", "Zr", "Si", "Si", "Si", "Ge", "Ge", "Ge", "Zr", "Ge", "Ge", "Ge", "Si", "Si", "Si", "Si", "Si", "Si", "Ge", "Ge", "Ge", "Ge", "Ge", "Ge", "Si", "Si", "Si", "Si", "Si", "Si", "Ge", "Ge", "Ge", "Ge", "Ge", "Ge", "Si", "Si", "Si", "Si", "Si", "Si", "Ge", "Ge", "Ge", "Ge", "Ge", "Ge", "Si", "Si", "Si", "Si", "Si", "Si", "Ge", "Ge", "Ge", "Ge", "Ge", "Ge", "Si", "Si", "Si", "Si", "Si", "Si", "Ge", "Ge", "Ge", "Ge", "Ge", "Ge", "Si", "Si", "Si", "Si", "Si", "Si", "Ge", "Ge", "Ge", "Ge", "Ge", "Ge", "Si", "Si", "Si", "Si", "Si", "Si", "Ge", "Ge", "Ge", "Ge", "Ge", "Ge", "Si", "Si", "Si", "Si", "Si", "Si", "Ge", "Ge", "Ge", "Ge", "Ge", "Ge", "Ge", "Si", "Si", "Si", "Si", "Si", "Zr", "Zr", "Zr", "Zr", "Zr", "Os", "Zr", "Os", "Os", "Os", "Si", "Si", "Os", "Os", "Zr", "Os", "Os", "Os", "Os", "Zr", "Zr", "Zr", "Zr", "Zr", "Zr", "Os", "Zr", "Os", "Zr", "Os", "Zr", "Os", "Zr", "Os", "Zr", "Os", "Zr", "Os", "Zr", "Os", "Zr", "Os", "Zr", "Os", "Zr", "Os", "Zr", "Os"], "cartesian_positions_angstrom": [[0.103, 4.044, -15.498], [-9.054, 10.525, -15.448], [-3.186, 4.664, -15.483], [3.407, 3.337, -15.443], [-2.531, 9.286, -15.438], [-1.846, 2.069, -15.432], [-1.194, 6.623, -15.456], [-5.8, 9.872, -15.389], [-4.519, 7.315, -15.423], [-10.323, 13.14, -15.421], [-7.767, 7.922, -15.38], [-7.089, 12.483, -15.398], [-10.309, 10.869, -12.962], [-2.808, 7.023, -13.23], [1.736, 3.744, -13.21], [-1.536, 4.364, -13.191], [-0.156, 1.75, -13.162], [-7.596, 10.195, -13.131], [-4.67, 4.96, -13.162], [-4.197, 9.512, -13.115], [0.452, 6.341, -12.97], [-8.534, 12.956, -12.962], [-6.176, 7.565, -12.98], [-5.535, 12.083, -12.961], [3.411, 3.656, -11.457], [0.057, 3.902, -11.434], [-2.918, 5.022, -11.343], [-4.206, 7.98, -10.972], [-7.775, 10.046, -10.703], [-4.016, 10.52, -10.681], [-1.567, 8.115, -10.508], [-7.855, 13.41, -10.274], [-0.008, 1.822, -10.186], [0.142, 5.89, -10.14], [-5.738, 6.665, -9.627], [-5.884, 10.067, -9.146], [-2.044, 5.636, -9.142], [-9.716, 9.915, -9.13], [-9.774, 13.661, -8.88], [-1.903, 1.904, -8.768], [-2.026, 7.884, -7.788], [-5.847, 11.92, -7.664], [-5.881, 8.076, -7.711], [-9.791, 11.722, -7.558], [1.959, 3.845, -7.504], [-1.984, 3.9, -7.501], [-7.819, 7.865, -6.276], [-7.801, 11.774, -6.239], [-0.101, 7.814, -6.259], [-3.923, 7.857, -6.303], [0.015, -0.023, -6.19], [-0.008, 3.928, -6.179], [-7.841, 9.802, -4.852], [-7.841, 13.722, -4.852], [-3.921, 5.881, -4.852], [-3.921, 9.802, -4.852], [0.0, 1.96, -4.852], [0.0, 5.881, -4.852], [-5.881, 5.881, -3.465], [-5.881, 9.802, -3.465], [1.96, 5.881, -3.465], [-1.96, 5.881, -3.465], [-9.802, 9.802, -3.465], [1.96, 1.96, -3.465], [-5.881, 7.841, -2.079], [-5.881, 11.762, -2.079], [-1.96, 3.921, -2.079], [-1.96, 7.841, -2.079], [-9.802, 11.762, -2.079], [1.96, 3.921, -2.079], [0.0, 7.841, -0.693], [-3.921, 7.841, -0.693], [0.0, 0.0, -0.693], [0.0, 3.921, -0.693], [-3.921, 11.762, -0.693], [-7.841, 11.762, -0.693], [-3.921, 5.881, 0.693], [-3.921, 9.802, 0.693], [0.0, 1.96, 0.693], [0.0, 5.881, 0.693], [-7.841, 9.802, 0.693], [-7.841, 13.722, 0.693], [1.96, 5.881, 2.079], [-1.96, 5.881, 2.079], [-9.802, 9.802, 2.079], [1.96, 1.96, 2.079], [-5.881, 5.881, 2.079], [-5.881, 9.802, 2.079], [-1.96, 3.921, 3.465], [-1.96, 7.841, 3.465], [-9.802, 11.762, 3.465], [1.96, 3.921, 3.465], [-5.881, 7.841, 3.465], [-5.881, 11.762, 3.465], [0.0, 0.0, 4.852], [0.0, 3.921, 4.852], [-3.921, 11.762, 4.852], [-7.841, 11.762, 4.852], [0.0, 7.841, 4.852], [-3.921, 7.841, 4.852], [-0.054, 1.972, 6.267], [0.011, 5.879, 6.232], [-7.797, 9.794, 6.217], [-7.843, 13.728, 6.23], [-3.904, 5.88, 6.273], [-3.924, 9.794, 6.196], [-5.838, 13.696, 7.557], [1.934, 2.008, 7.596], [-2.009, 9.776, 7.59], [-5.838, 9.754, 7.61], [-1.899, 5.902, 7.654], [1.896, 5.916, 7.714], [-9.76, 11.763, 8.876], [-5.785, 11.733, 8.941], [-1.97, 7.867, 9.054], [-5.862, 7.782, 8.992], [1.888, 3.92, 9.086], [-2.046, 3.99, 9.121], [-7.78, 11.771, 10.207], [-7.768, 15.629, 10.255], [-3.924, 7.185, 10.298], [-4.012, 4.752, 10.392], [-7.792, 7.814, 10.394], [-0.113, 3.851, 10.541], [-7.668, 9.858, 11.569], [-7.654, 13.668, 11.602], [0.011, 1.758, 11.782], [-0.335, 5.441, 12.38], [-3.477, 10.569, 12.463], [-3.823, 8.09, 12.522], [-0.675, 7.96, 12.669], [2.135, 2.345, 12.893], [-9.63, 10.09, 12.96], [2.068, 4.66, 13.008], [-5.796, 9.823, 13.078], [-1.941, 4.437, 13.91], [0.538, 0.972, 14.757], [-5.531, 7.253, 14.683], [-2.298, 7.093, 14.809], [-7.914, 12.507, 14.936], [-4.655, 11.965, 14.935], [-4.041, 5.006, 15.017], [0.86, 5.969, 15.036], [2.253, 3.317, 15.142], [-9.811, 10.496, 15.2], [-6.497, 9.973, 15.3], [-0.419, 3.33, 15.236], [-3.713, 9.379, 15.339], [-1.093, 1.829, 17.286], [-3.708, 7.173, 17.296], [-2.311, 4.562, 17.151], [-9.624, 12.871, 17.303], [-7.042, 7.672, 17.378], [-0.439, 6.544, 17.326], [-6.355, 12.28, 17.391], [-7.674, 14.847, 17.342], [-5.112, 9.666, 17.535], [-1.718, 9.109, 17.338], [-8.305, 10.31, 17.433], [0.896, 3.808, 17.457], [-5.332, 7.379, 19.702], [-3.36, 9.354, 19.72], [-2.052, 6.777, 19.618], [-4.004, 4.831, 19.636], [-4.71, 11.966, 19.709], [-6.683, 10.005, 19.747], [0.525, 1.516, 19.651], [2.49, 3.491, 19.682], [-7.986, 12.634, 19.67], [-9.952, 10.673, 19.703], [1.211, 6.167, 19.62], [-0.772, 4.187, 19.659], [-1.737, 9.021, 21.995], [-3.699, 7.068, 21.989], [-2.399, 4.474, 21.988], [-0.433, 6.434, 21.986], [-5.007, 9.683, 22.024], [-6.957, 7.72, 22.01], [-7.646, 14.949, 22.0], [-9.612, 12.995, 21.992], [-8.295, 10.367, 22.002], [-6.335, 12.321, 21.986], [0.847, 3.846, 21.984], [-1.11, 1.878, 21.983]]}}, {"contact_face": "(110)", "contact_strains_percent": [3.8, -2.2], "area_angstrom2": 92.2, "formula": "Ge49Os33Si54Zr39", "electron_barrier_eV": 0.4, "hole_barrier_eV": 0.63, "interface_energy_J_per_m2": 1.01, "rough_electron_barriers_at_the_semiconductors_upper_and_lower_faces_from_the_field_in_its_middle_eV": [0.49, 0.31], "depth_of_the_deepest_atom_whose_bonding_differs_from_the_bulks_angstrom": 3.7, "k_mesh": [4, 2, 1], "largest_force_eV_per_angstrom": 0.132, "relaxation_settled": true, "thickest_mixed_layer_angstrom": 2.2, "contact_atoms": 72, "contact_atoms_over_3.6_angstrom_from_the_semiconductors": 44, "structure_from_the_learned_potential": {"lattice_angstrom": [[7.841, 0.0, 0.0], [0.0, 11.762, 0.0], [1.146, -2.76, 37.306]], "species": ["Zr", "Zr", "Zr", "Os", "Zr", "Zr", "Os", "Os", "Zr", "Os", "Os", "Os", "Os", "Os", "Zr", "Zr", "Zr", "Zr", "Os", "Os", "Zr", "Zr", "Si", "Si", "Si", "Si", "Si", "Si", "Ge", "Ge", "Zr", "Zr", "Ge", "Ge", "Ge", "Ge", "Si", "Si", "Si", "Si", "Si", "Si", "Ge", "Ge", "Ge", "Ge", "Ge", "Ge", "Si", "Si", "Si", "Si", "Si", "Si", "Ge", "Ge", "Ge", "Ge", "Ge", "Ge", "Si", "Si", "Si", "Si", "Si", "Si", "Ge", "Ge", "Ge", "Ge", "Ge", "Ge", "Si", "Si", "Si", "Si", "Si", "Si", "Ge", "Ge", "Ge", "Ge", "Ge", "Ge", "Si", "Si", "Si", "Si", "Si", "Si", "Ge", "Ge", "Ge", "Ge", "Ge", "Ge", "Si", "Si", "Si", "Si", "Si", "Si", "Ge", "Ge", "Ge", "Ge", "Ge", "Ge", "Si", "Si", "Si", "Si", "Si", "Si", "Ge", "Ge", "Ge", "Ge", "Ge", "Ge", "Zr", "Si", "Ge", "Si", "Si", "Si", "Si", "Si", "Zr", "Zr", "Zr", "Zr", "Zr", "Zr", "Os", "Os", "Os", "Os", "Os", "Os", "Os", "Os", "Os", "Os", "Os", "Zr", "Zr", "Zr", "Zr", "Zr", "Zr", "Zr", "Zr", "Zr", "Zr", "Zr", "Zr", "Os", "Os", "Os", "Os", "Os", "Os", "Zr", "Zr", "Zr", "Zr", "Zr", "Zr", "Os", "Os", "Os", "Os", "Os", "Os"], "cartesian_positions_angstrom": [[5.95, 9.958, -15.83], [3.325, 6.093, -15.761], [0.657, 7.973, -15.74], [3.268, 8.987, -15.768], [0.696, 2.071, -15.688], [5.859, 4.104, -15.618], [5.925, 1.151, -15.741], [3.278, 3.044, -15.704], [3.366, 0.072, -15.589], [0.689, 5.047, -15.671], [0.684, 10.928, -15.664], [5.898, 7.028, -15.63], [2.058, 7.079, -13.546], [7.259, 3.047, -13.508], [4.624, 8.774, -13.432], [4.637, 2.195, -13.402], [2.147, 4.196, -13.428], [6.863, 11.699, -13.386], [7.297, 8.873, -13.407], [1.935, 1.087, -13.332], [7.204, 5.948, -13.302], [1.824, 10.011, -13.311], [4.419, 6.018, -13.149], [4.033, 11.465, -12.695], [0.688, 7.7, -11.622], [3.085, 7.767, -11.457], [0.346, 3.641, -11.398], [0.815, 0.548, -11.274], [2.679, 2.57, -11.257], [6.481, 1.675, -11.207], [5.405, 4.195, -11.198], [5.793, 7.696, -10.868], [7.82, 9.981, -10.75], [3.825, 10.059, -10.63], [7.794, 5.73, -10.238], [3.578, 5.768, -10.198], [5.847, 9.902, -9.228], [1.877, 9.835, -9.181], [5.237, 1.974, -8.997], [2.829, 1.941, -8.965], [5.758, 5.862, -8.88], [1.792, 5.844, -8.726], [2.022, 11.756, -7.732], [5.89, 0.029, -7.687], [5.851, 7.953, -7.661], [1.906, 7.946, -7.633], [5.872, 3.846, -7.578], [2.025, 3.799, -7.577], [3.929, -0.031, -6.257], [3.933, 3.932, -6.178], [3.881, 7.865, -6.264], [0.047, 0.024, -6.315], [0.036, 3.872, -6.248], [-0.028, 7.87, -6.244], [3.921, 1.96, -4.852], [3.921, 5.881, -4.852], [3.921, 9.802, -4.852], [0.0, 1.96, -4.852], [0.0, 5.881, -4.852], [0.0, 9.802, -4.852], [5.881, 9.802, -3.465], [5.881, 1.96, -3.465], [5.881, 5.881, -3.465], [1.96, 9.802, -3.465], [1.96, 1.96, -3.465], [1.96, 5.881, -3.465], [5.881, 0.0, -2.079], [5.881, 3.921, -2.079], [5.881, 7.841, -2.079], [1.96, 0.0, -2.079], [1.96, 3.921, -2.079], [1.96, 7.841, -2.079], [0.0, 7.841, -0.693], [0.0, 0.0, -0.693], [0.0, 3.921, -0.693], [3.921, 7.841, -0.693], [3.921, 0.0, -0.693], [3.921, 3.921, -0.693], [0.0, 9.802, 0.693], [0.0, 1.96, 0.693], [0.0, 5.881, 0.693], [3.921, 9.802, 0.693], [3.921, 1.96, 0.693], [3.921, 5.881, 0.693], [1.96, 5.881, 2.079], [1.96, 9.802, 2.079], [1.96, 1.96, 2.079], [5.881, 5.881, 2.079], [5.881, 9.802, 2.079], [5.881, 1.96, 2.079], [1.96, 7.841, 3.465], [1.96, 0.0, 3.465], [1.96, 3.921, 3.465], [5.881, 7.841, 3.465], [5.881, 0.0, 3.465], [5.881, 3.921, 3.465], [3.921, 3.921, 4.852], [3.921, 7.841, 4.852], [3.921, 0.0, 4.852], [7.841, 3.921, 4.852], [7.841, 7.841, 4.852], [7.841, 0.0, 4.852], [4.053, 5.887, 6.308], [4.046, 9.795, 6.177], [3.84, 1.933, 6.222], [7.687, 5.899, 6.274], [7.924, 9.781, 6.209], [7.7, 1.992, 6.275], [1.932, 5.885, 7.401], [2.103, 9.845, 7.503], [1.849, 1.944, 7.583], [5.982, 9.727, 7.588], [5.699, 2.06, 7.738], [5.854, 5.983, 8.056], [2.095, 7.867, 8.798], [5.938, 11.724, 8.824], [2.14, 3.952, 8.837], [1.926, -0.04, 8.986], [4.484, 3.36, 9.448], [5.816, 8.124, 9.442], [0.188, 5.978, 9.668], [7.788, 11.118, 10.23], [4.107, 11.069, 10.279], [0.477, 8.778, 10.538], [5.64, 5.142, 10.675], [3.516, 7.362, 10.647], [0.5, 3.252, 10.696], [3.269, 1.599, 10.776], [6.999, 1.232, 12.254], [1.786, 11.073, 12.248], [1.888, 5.197, 12.349], [4.558, 9.265, 12.342], [7.013, 7.148, 12.373], [4.49, 3.291, 12.457], [1.917, 8.086, 12.393], [7.075, 4.273, 12.484], [1.795, 2.317, 12.485], [4.451, 6.162, 12.504], [4.346, 0.431, 12.578], [0.524, 0.333, 14.627], [3.137, 10.118, 14.642], [0.532, 6.206, 14.671], [5.747, 8.15, 14.672], [5.756, 2.279, 14.713], [3.13, 4.255, 14.72], [0.488, 9.17, 14.6], [5.788, 11.113, 14.659], [0.51, 3.265, 14.76], [3.135, 7.22, 14.736], [3.112, 1.292, 14.772], [5.759, 5.223, 14.795], [4.451, 9.166, 17.0], [4.432, 3.25, 17.029], [1.823, 11.087, 16.981], [7.069, 7.216, 16.985], [1.829, 5.236, 17.015], [7.051, 1.287, 17.01], [7.065, 10.131, 16.97], [7.061, 4.239, 17.03], [4.446, 0.304, 17.002], [1.821, 8.182, 16.975], [4.439, 6.217, 17.019], [1.819, 2.275, 17.028], [3.147, 7.211, 19.304], [3.125, 1.283, 19.316], [0.537, 9.177, 19.276], [5.757, 5.226, 19.271], [0.511, 3.239, 19.328], [5.746, 11.102, 19.324], [5.753, 8.184, 19.28], [5.742, 2.272, 19.31], [3.146, 10.105, 19.319], [0.524, 6.219, 19.285], [3.125, 4.239, 19.292], [0.514, 0.333, 19.317]]}, "structure_relaxed_in_r2scan": {"lattice_angstrom": [[7.841, 0.0, 0.0], [0.0, 11.762, 0.0], [1.114, -2.746, 37.341]], "species": ["Zr", "Zr", "Zr", "Os", "Zr", "Zr", "Os", "Os", "Zr", "Os", "Os", "Os", "Os", "Os", "Zr", "Zr", "Zr", "Zr", "Os", "Os", "Zr", "Zr", "Si", "Si", "Si", "Si", "Si", "Si", "Ge", "Ge", "Zr", "Zr", "Ge", "Ge", "Ge", "Ge", "Si", "Si", "Si", "Si", "Si", "Si", "Ge", "Ge", "Ge", "Ge", "Ge", "Ge", "Si", "Si", "Si", "Si", "Si", "Si", "Ge", "Ge", "Ge", "Ge", "Ge", "Ge", "Si", "Si", "Si", "Si", "Si", "Si", "Ge", "Ge", "Ge", "Ge", "Ge", "Ge", "Si", "Si", "Si", "Si", "Si", "Si", "Ge", "Ge", "Ge", "Ge", "Ge", "Ge", "Si", "Si", "Si", "Si", "Si", "Si", "Ge", "Ge", "Ge", "Ge", "Ge", "Ge", "Si", "Si", "Si", "Si", "Si", "Si", "Ge", "Ge", "Ge", "Ge", "Ge", "Ge", "Si", "Si", "Si", "Si", "Si", "Si", "Ge", "Ge", "Ge", "Ge", "Ge", "Ge", "Zr", "Si", "Ge", "Si", "Si", "Si", "Si", "Si", "Zr", "Zr", "Zr", "Zr", "Zr", "Zr", "Os", "Os", "Os", "Os", "Os", "Os", "Os", "Os", "Os", "Os", "Os", "Zr", "Zr", "Zr", "Zr", "Zr", "Zr", "Zr", "Zr", "Zr", "Zr", "Zr", "Zr", "Os", "Os", "Os", "Os", "Os", "Os", "Zr", "Zr", "Zr", "Zr", "Zr", "Zr", "Os", "Os", "Os", "Os", "Os", "Os"], "cartesian_positions_angstrom": [[5.911, 9.924, -15.854], [3.318, 6.023, -15.797], [0.654, 7.924, -15.781], [3.261, 8.938, -15.796], [0.685, 2.028, -15.72], [5.88, 4.057, -15.648], [5.892, 1.085, -15.763], [3.281, 3.044, -15.738], [3.327, 0.044, -15.634], [0.682, 5.006, -15.704], [0.669, 10.887, -15.715], [5.888, 6.957, -15.674], [2.045, 7.031, -13.57], [7.226, 2.92, -13.566], [4.592, 8.71, -13.439], [4.587, 2.178, -13.425], [2.142, 4.171, -13.456], [6.866, 11.677, -13.45], [7.238, 8.862, -13.55], [1.908, 1.03, -13.379], [7.228, 5.886, -13.3], [1.785, 9.964, -13.327], [4.426, 5.928, -13.144], [4.062, 11.396, -12.727], [0.639, 7.753, -11.698], [3.025, 7.74, -11.459], [0.355, 3.623, -11.466], [0.838, 0.444, -11.282], [2.66, 2.556, -11.26], [6.551, 1.656, -11.254], [5.406, 4.138, -11.194], [5.787, 7.608, -10.934], [7.876, 9.928, -10.602], [3.815, 10.017, -10.644], [7.762, 5.692, -10.313], [3.621, 5.76, -10.187], [5.832, 9.902, -9.195], [1.921, 9.812, -9.074], [5.216, 2.032, -9.007], [2.806, 1.953, -8.953], [5.74, 5.837, -8.823], [1.769, 5.838, -8.781], [2.019, 11.776, -7.704], [5.875, 0.069, -7.706], [5.867, 7.948, -7.664], [1.93, 7.898, -7.611], [5.864, 3.829, -7.541], [2.007, 3.811, -7.591], [3.935, -0.021, -6.25], [3.911, 3.935, -6.175], [3.901, 7.854, -6.251], [0.03, 0.026, -6.308], [0.032, 3.875, -6.232], [-0.016, 7.866, -6.241], [3.921, 1.96, -4.852], [3.921, 5.881, -4.852], [3.921, 9.802, -4.852], [0.0, 1.96, -4.852], [0.0, 5.881, -4.852], [0.0, 9.802, -4.852], [5.881, 9.802, -3.465], [5.881, 1.96, -3.465], [5.881, 5.881, -3.465], [1.96, 9.802, -3.465], [1.96, 1.96, -3.465], [1.96, 5.881, -3.465], [5.881, 0.0, -2.079], [5.881, 3.921, -2.079], [5.881, 7.841, -2.079], [1.96, 0.0, -2.079], [1.96, 3.921, -2.079], [1.96, 7.841, -2.079], [0.0, 7.841, -0.693], [0.0, 0.0, -0.693], [0.0, 3.921, -0.693], [3.921, 7.841, -0.693], [3.921, 0.0, -0.693], [3.921, 3.921, -0.693], [0.0, 9.802, 0.693], [0.0, 1.96, 0.693], [0.0, 5.881, 0.693], [3.921, 9.802, 0.693], [3.921, 1.96, 0.693], [3.921, 5.881, 0.693], [1.96, 5.881, 2.079], [1.96, 9.802, 2.079], [1.96, 1.96, 2.079], [5.881, 5.881, 2.079], [5.881, 9.802, 2.079], [5.881, 1.96, 2.079], [1.96, 7.841, 3.465], [1.96, 0.0, 3.465], [1.96, 3.921, 3.465], [5.881, 7.841, 3.465], [5.881, 0.0, 3.465], [5.881, 3.921, 3.465], [3.921, 3.921, 4.852], [3.921, 7.841, 4.852], [3.921, 0.0, 4.852], [7.841, 3.921, 4.852], [7.841, 7.841, 4.852], [7.841, 0.0, 4.852], [4.087, 5.901, 6.328], [4.108, 9.789, 6.185], [3.853, 1.943, 6.22], [7.688, 5.888, 6.255], [7.939, 9.784, 6.213], [7.694, 1.998, 6.274], [1.932, 5.902, 7.39], [2.144, 9.898, 7.476], [1.852, 2.002, 7.559], [6.036, 9.72, 7.646], [5.699, 2.074, 7.75], [5.932, 6.105, 8.093], [2.173, 7.911, 8.738], [5.95, 11.738, 8.839], [2.12, 3.99, 8.862], [1.993, 0.022, 8.953], [4.472, 3.407, 9.452], [6.012, 8.252, 9.652], [0.325, 6.068, 9.797], [7.868, 11.195, 10.18], [4.125, 11.033, 10.295], [0.585, 8.847, 10.497], [5.687, 5.208, 10.648], [3.063, 6.99, 10.713], [0.45, 3.214, 10.63], [3.249, 1.6, 10.737], [6.983, 1.225, 12.243], [1.742, 11.063, 12.283], [1.824, 5.146, 12.376], [4.385, 9.12, 12.256], [6.934, 7.204, 12.322], [4.483, 3.298, 12.406], [1.792, 8.097, 12.454], [7.045, 4.253, 12.458], [1.779, 2.326, 12.462], [4.399, 6.145, 12.483], [4.347, 0.455, 12.551], [0.472, 0.296, 14.611], [3.082, 10.082, 14.643], [0.488, 6.172, 14.672], [5.695, 8.137, 14.658], [5.711, 2.255, 14.696], [3.093, 4.216, 14.721], [0.44, 9.146, 14.631], [5.73, 11.042, 14.596], [0.466, 3.224, 14.753], [3.088, 7.17, 14.761], [3.084, 1.266, 14.745], [5.719, 5.2, 14.779], [4.402, 9.143, 16.981], [4.393, 3.216, 17.007], [1.781, 11.067, 16.971], [7.018, 7.187, 16.974], [1.781, 5.194, 17.001], [7.002, 1.245, 16.983], [7.012, 10.105, 16.98], [7.017, 4.21, 17.027], [4.403, 0.274, 16.987], [1.767, 8.148, 16.976], [4.398, 6.181, 17.019], [1.773, 2.245, 17.025], [3.095, 7.178, 19.304], [3.081, 1.253, 19.314], [0.492, 9.147, 19.282], [5.71, 5.193, 19.284], [0.466, 3.207, 19.331], [5.708, 11.076, 19.329], [5.7, 8.152, 19.271], [5.706, 2.236, 19.284], [3.106, 10.082, 19.304], [0.474, 6.186, 19.278], [3.087, 4.209, 19.29], [0.472, 0.307, 19.309]]}}], "notes_on_the_results": {"notes": ["in 3 of its 4 cells the two crystals have mixed, so the interface isn't abrupt: the barrier there is that of the mixed layer found, and not of the contact's own crystal and face, and the interface energy includes the heat of that reaction, as far as this thin cell and short search let it go", "the search could add or remove atoms at the chemical potentials given, as if from a reservoir, and the interface energy includes what that gained; had the two crystals been their only source, with pure elements left over, the same cells would give 1.12 J/m², or less if those elements reacted in turn"]}, "run_times": ["structure search with the learned potential PET-MAD, 5 runs (146 to 184 atoms): 560 to 709 s each on 16 vCPUs (AMD EPYC, Intel Xeon).", "r²SCAN relaxation in our DFT code, 4 runs (146 to 184 atoms): 569 to 1,037 s each on 16 vCPUs (AMD EPYC, Intel Xeon).", "r²SCAN single point in our DFT code (146 atoms): 749 s on 16 vCPUs (AMD EPYC).", "r²SCAN single point in our DFT code, 2 runs (167 to 175 atoms): 187 to 200 s each on 16 vCPUs (Intel Xeon).", "r²SCAN single point in our DFT code (184 atoms): 181 s on 60 vCPUs (AMD EPYC)."]}